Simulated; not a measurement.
{"formula": "CdZnTeSe", "space_group": "R3m", "property": "lattice thermal conductivity", "of": {"temperature_K": 300}, "method": {"name": "the phonons' Boltzmann equation with three-phonon, four-phonon and isotope scattering, and wave-like tunnelling between branches, on forces from r²SCAN+rVV10", "program": "The DFT code, phono3py 4.13 and FourPhonon 1.3, with our own scripts for the force constants", "known_error": "In our test of r²SCAN near 300 K on 44 crystals that are bonded in three dimensions, it lay typically 13% above single crystals' measured values and 50% above polycrystals', and one in ten was off by a factor of 2."}, "notes": ["Cd and Zn are ordered here on sites with like surroundings, over which a real sample may mix them at random. The conductivity is the ordered model's. Scattering by disorder is left out, so the disordered alloy's may be several times lower, above all where it mixes unlike masses.", "The conductivity is a mean over directions, for the perfect lattice as it is at 0 K, whether or not that survives to this temperature.", "The force constants were fitted to the forces in 150 randomly displaced supercells, with Born charges found by perturbation theory with r²SCAN.", "The strongest bonds set the cubic forces' share, which says little of a loosely held atom.", "The carriers' medians are weighted by the heat that each mode carries, and that of the free path needn't be the product of the other two. These medians follow whichever modes still carry the heat, so more scattering can raise them.", "Branches are counted from the lowest at each wavevector.", "The phonons' mesh has 3,249 wavevectors, and a listed mode's share of the heat is that of all its equivalent wavevectors together. The modes nearest Γ also stand for the longer waves that the mesh misses, so their shares, and those of the lowest frequencies, depend on the mesh. The four-phonon rates are sampled at random, so the lifetime and share of a mode that is scattered mostly that way can be far off.", "Tunnelling between branches is in the conductivity, and is left out of the shares of the heat and of the medians.", "The grains' walls are taken to scatter every phonon. The values by axis within one grain have the bulk crystal's tunnelling.", "Wavevectors q are in the reciprocal axes of the conventional cell.", "The values leave out spin–orbit coupling.", "The remaining notes are on the crystal's structure and ground state.", "Without spin–orbit coupling, a narrow gap in r²SCAN+rVV10 of a compound of Sb, Te, Hg or Tl can be too wide as well as too narrow.", "With spin–orbit coupling a gap in r²SCAN+rVV10 is usually too narrow, so it needn't be nearer the real one than the gap without."], "values": {"conductivity_W_per_m_K": 6.7, "conductivity_by_axis_W_per_m_K": {"a": 7.0, "b": 7.0, "c": 6.2}, "isotopically_pure_conductivity_W_per_m_K": 6.9, "conductivity_in_100_nm_grains_W_per_m_K": 3.4, "conductivity_by_axis_within_one_100_nm_grain_W_per_m_K": {"a": 3.6, "b": 3.6, "c": 2.9}, "frequency_below_which_heat_is_carried_in_100_nm_grains_cm-1": {"50%": 44, "90%": 96}, "percent_of_heat_by_the_lowest_three_branches_in_100_nm_grains": 59, "lattice_thermal_diffusivity_mm2_per_s": 4.8, "isochoric_heat_capacity_MJ_per_m3_K": 1.41, "heat_carriers": {"median_free_path_nm": 100, "median_speed_km_per_s": 1.9, "median_lifetime_ps": 53, "percent_of_heat_capacity_that_carries_half_the_heat": 1.0}, "frequency_below_which_heat_is_carried_cm-1": {"50%": 31, "90%": 72}, "percent_of_heat_by_frequency_cm-1": {"0 to 10": 8, "10 to 20": 19, "20 to 30": 19, "30 to 40": 17, "40 to 50": 12, "50 to 60": 7, "60 to 70": 7, "70 to 80": 3, "80 to 90": 2, "90 to 100": 2, "over 100": 5}, "percent_of_heat_by_branch": {"1": 24, "2": 28, "3": 21, "4": 8, "5": 16, "6": 2, "7 to 12": 1}, "modes_that_carry_the_most_heat": [{"branch": 3, "at": "q = (1/19, 0, 0)", "equivalent_wavevectors": 6, "frequency_cm-1": 19, "speed_km_per_s": 4.0, "lifetime_ps": 190, "percent_of_heat": 5.1}, {"branch": 2, "at": "q = (1/19, 0, 0)", "equivalent_wavevectors": 6, "frequency_cm-1": 9, "speed_km_per_s": 1.9, "lifetime_ps": 610, "percent_of_heat": 3.9}, {"branch": 3, "at": "q = (1/19, 0, 1/3)", "equivalent_wavevectors": 6, "frequency_cm-1": 25, "speed_km_per_s": 3.5, "lifetime_ps": 110, "percent_of_heat": 2.4}, {"branch": 3, "at": "q = (0, 1/19, 1/3)", "equivalent_wavevectors": 6, "frequency_cm-1": 27, "speed_km_per_s": 3.7, "lifetime_ps": 100, "percent_of_heat": 2.3}, {"branch": 3, "at": "q = (1/19, 1/19, 0)", "equivalent_wavevectors": 6, "frequency_cm-1": 30, "speed_km_per_s": 3.5, "lifetime_ps": 120, "percent_of_heat": 2.0}, {"branch": 3, "at": "q = (1/19, 1/19, 1/3)", "equivalent_wavevectors": 12, "frequency_cm-1": 36, "speed_km_per_s": 3.4, "lifetime_ps": 60, "percent_of_heat": 1.8}, {"branch": 1, "at": "q = (1/19, 0, 1/3)", "equivalent_wavevectors": 6, "frequency_cm-1": 14, "speed_km_per_s": 1.9, "lifetime_ps": 280, "percent_of_heat": 1.8}, {"branch": 1, "at": "q = (1/19, 0, 0)", "equivalent_wavevectors": 6, "frequency_cm-1": 8, "speed_km_per_s": 1.9, "lifetime_ps": 290, "percent_of_heat": 1.8}], "heat_capacity_weighted_anharmonic_linewidth_percent_of_frequency": 1.9, "cubic_forces_at_classical_thermal_displacements_percent_of_harmonic": 22, "four_phonon_percent_of_heat_carrying_phonons_scattering": 21, "tunnelling_percent_of_conductivity": 1}, "structure": {"cell": {"a": 4.308, "c": 21.078}, "sites": [["Cd", "3a", 0, 0, 0], ["Zn", "3a", 0, 0, 0.4918], ["Te", "3a", 0, 0, 0.8666], ["Se", "3a", 0, 0, 0.3761]], "relaxed_in": "r²SCAN+rVV10", "starting_structure": "a calculated one from the Alexandria database"}, "ground_state": {"method": "r²SCAN+rVV10", "program": "dft", "energy_above_hull_meV_per_atom": 32, "magnetic_order": "none"}, "notes_on_the_results": {"notes": ["The conductivity would be 30% higher without four-phonon scattering, and 1% lower in the relaxation-time approximation.", "Our own correction for the longest sound waves, which phono3py's mesh samples poorly, gives 11% of the conductivity.", "By the fitted force constants, the lowest optical mode at Γ is 37 cm⁻¹, moving the atoms mostly perpendicular to c, with 34% of its kinetic energy on Cd, 31% on Te, 18% on Zn and 16% on Se; and the lowest mode of the waves that double the cell, at q = (0, 0, 3/2), is 26 cm⁻¹, moving the atoms mostly perpendicular to c, with 32% of its kinetic energy on Cd, 30% on Te, 20% on Se and 18% on Zn. Under 40 cm⁻¹ the fit can be off by tens of cm⁻¹, and can hide a weak instability.", "A separate calculation of its harmonic spectrum, by frozen waves, found no imaginary mode at its own wavevectors."]}, "run_times": {"this_property": ["Drawing of randomly displaced supercells: 1 s on 4 vCPUs (AMD EPYC).", "r²SCAN+rVV10 single point, 80 runs: from 8 s (24 atoms, 12 k-points) to 26 s (32 atoms, 18 k-points) on 16 vCPUs (AMD EPYC), summing to 17 min.", "r²SCAN+rVV10 single point, 74 runs: from 12 s (16 atoms, 2×2×2 k-mesh) to 39 s (28 atoms, 8 k-points) on 4 vCPUs (AMD EPYC), summing to 28 min.", "r²SCAN DFPT permittivity and Born charges with their ground state (4 atoms, 196 k-points, 784-point k-mesh for the density and further k-points of its own for the field's response): 2.0 min on 4 vCPUs (AMD EPYC).", "phono3py and FourPhonon, phonon Boltzmann transport with three-phonon scattering and randomly sampled four-phonon processes, after a fit of force constants to given forces (4 atoms, 3,249 three-phonon q-points): 2.4 min on 16 vCPUs (AMD EPYC).", "Together these used 7.2 vCPU-hours."]}}